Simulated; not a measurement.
{"material": "amorphous Si₉₅Ti₅ oxynitride with 12% N", "family": "silicate, aluminate and oxynitride glasses", "design": {"Al": 0, "Mg": 0, "Sr": 0, "La": 0, "Y": 0, "Sc": 0, "Ta": 0, "Ti": 5, "nitrogen": 12}, "nominal_atomic_percent": {"Si": 32.91, "Ti": 1.73, "O": 57.52, "N": 7.84}, "method": "A learned potential (a NEP fitted to r²SCAN) cooled 16 melts of about 400 atoms from 4166 K at 7 K/ps in LAMMPS. Anions were kept from pairing in the melts, and any percentage of N in the name is of the anions. The densities and neighbours are the potential's, at 300 K, over the 16 that stayed amorphous. The mean coordination counts the anions around a cation, which lie within 2.1 Å of Si and 2.55 Å of Ti, or 0.1 Å more for nitrogen. The neighbours are counted in the same way. The rest are means over small cells, which the potential quenched faster. r²SCAN in the DFT code relaxed the atoms without spin, in a cell whose volume the potential had set, and HSE06 was run on the result. A gap lies between a cell's highest filled and lowest empty levels at Γ, so tail and defect states count. The formation energy is from the elements' crystals and O₂ and N₂ molecules, with no correction. The quench is many orders of magnitude faster than any real melt's, and the glass has no hydrogen or pores, so a deposited film may be denser or lighter. This composition may crystallise, unmix or lose nitrogen when it is really melted.", "check_against_measurements": {"summary": "This method's density was compared with 56 measurements on bulk silicate, aluminate and oxynitride glasses, of which 23 were new after the potential's last refit. It was 4% low on average and 11% low at worst, in the only glass with Ta, and a change between two glasses was off by 3.7% (root mean square). Only one glass had Ti, and every one with nitrogen also had Mg, Sr, Sc, Y or La. The number density is the same quantity over the known mean mass, so it has the same errors. No deposited film was compared, and nor was any gap, formation energy or coordination number.", "properties": {"density": {"bar": "met", "least_change_taken_as_resolved": "8%"}, "number density": {"bar": "met", "least_change_taken_as_resolved": "8%"}}}, "density_g_per_cm3": {"mean": 2.355, "standard_error": 0.011}, "atoms_per_nm3": {"mean": 69.622, "standard_error": 0.315}, "mean_coordination": {"mean": 4.014, "standard_error": 0.004}, "formation_energy_ev_per_atom": {"mean": -2.642, "standard_error": 0.007}, "r2scan_gap_ev": {"mean": 2.762, "standard_error": 0.342}, "hse06_gap_ev": {"mean": 3.914, "standard_error": 0.32}, "each_glass_density_g_per_cm3": [2.346, 2.368, 2.398, 2.322, 2.317, 2.283, 2.315, 2.362, 2.288, 2.382, 2.396, 2.384, 2.417, 2.414, 2.365, 2.325], "neighbours": {"Si": {"O": {"number": 3.349, "distance_angstrom": 1.629}, "N": {"number": 0.647, "distance_angstrom": 1.731}}, "Ti": {"O": {"number": 3.405, "distance_angstrom": 1.886}, "N": {"number": 0.955, "distance_angstrom": 2.006}}}, "small_cells": {"asked": 6, "relaxed": 6, "with_hse06": 6, "whose_relaxation_ended_early": 0, "with_crystalline_order": 0}, "run_times": ["a learned potential's quench at 7 K/ps in LAMMPS, 4 melts to a run, 4 runs (396 to 404 atoms): 4,221 to 6,425 s each on 4 vCPUs (AMD EPYC).", "a learned potential's quench of 6 small cells in LAMMPS (78 atoms): 295 s on 4 vCPUs (AMD EPYC).", "r²SCAN relaxation, 6 runs (78 atoms): 30 to 99 s each on 16 vCPUs (Intel Xeon).", "r²SCAN single point, 6 runs (78 atoms): 7 to 19 s each on 16 vCPUs (Intel Xeon).", "HSE06 single point, 6 runs (78 atoms): 17 to 36 s each on 16 vCPUs (Intel Xeon)."]}